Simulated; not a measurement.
{"formula": "CoSb(PO4)2", "space_group": "P-1", "property": "relaxed structure and formation energy", "method": {"name": "r²SCAN+U (U = 2.3 eV on Co)", "program": "dft", "known_error": "On oxides and halides with a U in our tests, it missed measured formation enthalpies by 0.03 eV per atom and volumes by 1% on average. Its competing phases and elements may have used any of our builds. Put on one zero, their energies agreed within 0.13 meV per atom in nine of ten, but about one magnetic run in fifty ended in another state."}, "notes": ["The values with spin–orbit coupling rest on a further run, with no atom moved and the spins started along c. All the others leave it out.", "The hull is built from a list of measured and predicted phases of these elements, in the same method. Most of those were relaxed by a learned potential and then loosely by DFT, which in a few left the potential's cell as it was.", "The energies of the metals with a U, and of O₂, F₂ and Cl₂, each have a shift that is fitted to measured formation enthalpies.", "A label such as Co1 counts that element's sites, in the structure's order.", "The formation energy is relative to Co's fitted energy, rhombohedral Sb, black P (measured enthalpies usually start from red P or else from white P, which lies higher) and O₂'s fitted energy.", "In our tests on oxides, the gap in r²SCAN with a U missed measured ones by 0.5 eV on average, and was about as often too wide as too narrow.", "r²SCAN+U can choose the wrong magnetic order, or give one to a crystal that really has none."], "caution": "Some of these results are doubtful; see the notes after them.", "values": {"formation_energy_eV_per_atom": -2.045, "energy_above_hull_meV_per_atom": 60, "band_gap_eV": 2.19, "gap_is_direct": false, "least_direct_gap_eV": 2.25, "density_g_per_cm3": 4.11, "volume_Å3_per_atom": 12.46, "magnetic_order": "ferrimagnetic", "kind_of_order_is_decided_in_this_method": false, "net_moment_μB_per_formula_unit": 0.0, "formation_energy_with_spin_orbit_eV_per_atom": -2.041, "band_gap_with_spin_orbit_eV": 2.19, "dimensions_of_bonding": 3, "is_polar": false, "nearest_neighbours_Å": {"P–O": 1.48, "Co–O": 1.92, "Sb–O": 1.94}, "neighbours": {"Co1": "4 O at 1.92 to 2.02 Å [CoO₄, with angles of 89 to 141°]", "Co2": "5 O at 1.96 to 2.15 Å [distorted CoO₅ trigonal bipyramid]", "Sb1": "6 O (1 at 1.97 and 5 at 2.23 to 2.61 Å) [1 more O at 2.92 Å]", "Sb2": "6 O at 1.94 to 2.09 Å [SbO₆ octahedron, angles 70 to 102°]", "P1, P2, P3 and P4": "4 O at 1.48 to 1.60 Å", "O1, O4, O13 and O16": "1 P at 1.48 to 1.51 Å and 1 Co at 1.92 to 2.15 Å (P–O–Co 127 to 146°)", "O2, O7, O8, O9, O11 and O12": "1 P at 1.54 to 1.59 Å and 1 Sb at 1.94 to 2.00 Å (P–O–Sb 100 to 147°)", "O3 and O10": "1 P at 1.56 to 1.60 Å, 1 Co at 2.07 to 2.11 Å and 1 Sb at 2.09 to 2.24 Å", "O5": "1 P at 1.52 Å and 1 Sb at 2.23 Å (P–O–Sb 135°)", "O6, O14 and O15": "1 P at 1.52 to 1.55 Å, 1 Co at 1.98 to 2.02 Å (P–O–Co 112 to 128°) and 1 Sb at 2.48 to 2.61 Å"}, "shortest_distances_of_other_pairs_Å": {"Co–Sb": 3.56}, "lowest_mixture_of_other_formulas": [{"formula": "Co2P2O7", "space_group": "P2_1/c", "share_of_atoms": 0.458, "formation_energy_eV_per_atom": -2.133, "structure_is_from": "the Materials Project"}, {"formula": "SbO(PO4)", "space_group": "C2/c", "share_of_atoms": 0.292, "formation_energy_eV_per_atom": -2.045, "structure_is_from": "the Materials Project"}, {"formula": "SbPO4", "space_group": "P2_1/m", "share_of_atoms": 0.25, "formation_energy_eV_per_atom": -2.124, "structure_is_from": "the Materials Project"}], "energy_above_that_mixture_meV_per_atom": 60}, "structure": {"cell": {"a": 4.863, "b": 9.872, "c": 12.564, "alpha": 89.55, "beta": 89.64, "gamma": 82.7}, "sites": [["Co", "2i", 0.1049, 0.2788, 0.1723], ["Co", "2i", 0.154, 0.2944, 0.615], ["Sb", "2i", 0.2778, 0.8239, 0.6055], ["Sb", "2i", 0.4382, 0.7942, 0.1251], ["P", "2i", 0.0964, 0.3953, 0.8689], ["P", "2i", 0.1872, 0.3964, 0.3816], ["P", "2i", 0.2767, 0.9205, 0.3577], ["P", "2i", 0.3546, 0.9102, 0.8888], ["O", "2i", 0.094, 0.5456, 0.8681], ["O", "2i", 0.108, 0.6536, 0.6201], ["O", "2i", 0.131, 0.8296, 0.4364], ["O", "2i", 0.1403, 0.55, 0.3769], ["O", "2i", 0.15, 0.0691, 0.3687], ["O", "2i", 0.1955, 0.8426, 0.8052], ["O", "2i", 0.2004, 0.6436, 0.1265], ["O", "2i", 0.2068, 0.8696, 0.2423], ["O", "2i", 0.2337, 0.8711, 0.0008], ["O", "2i", 0.2748, 0.3182, 0.7744], ["O", "2i", 0.2832, 0.3265, 0.9611], ["O", "2i", 0.2974, 0.0692, 0.8756], ["O", "2i", 0.3371, 0.1257, 0.1131], ["O", "2i", 0.3503, 0.3318, 0.2854], ["O", "2i", 0.3503, 0.3352, 0.4798], ["O", "2i", 0.414, 0.1019, 0.6258]], "relaxed_in": "r²SCAN+U (U = 2.3 eV on Co)", "before_relaxation": {"source": "a calculated one from the Materials Project", "space_group": "P1", "cell": {"a": 4.936, "b": 10.052, "c": 12.88, "alpha": 89.18, "beta": 89.44, "gamma": 84.31}, "sites": [["Co", "1a", 0, 0, 0], ["Co", "1a", 0.0014, 0.9964, 0.5477], ["Co", "1a", 0.8045, 0.4309, 0.2496], ["Co", "1a", 0.8194, 0.4387, 0.7939], ["Sb", "1a", 0.3103, 0.517, 0.0167], ["Sb", "1a", 0.3696, 0.5075, 0.5177], ["Sb", "1a", 0.444, 0.9223, 0.2661], ["Sb", "1a", 0.5048, 0.9181, 0.7739], ["P", "1a", 0.0332, 0.1216, 0.7669], ["P", "1a", 0.2661, 0.6231, 0.2837], ["P", "1a", 0.2681, 0.625, 0.7509], ["P", "1a", 0.541, 0.8094, 0.5011], ["P", "1a", 0.5535, 0.8069, 0.0326], ["P", "1a", 0.7816, 0.3143, 0.0227], ["P", "1a", 0.8249, 0.3218, 0.5129], ["P", "1a", 0.9903, 0.1067, 0.2671], ["O", "1a", 0.0013, 0.2553, 0.269], ["O", "1a", 0.0495, 0.271, 0.7639], ["O", "1a", 0.0803, 0.3448, 0.0224], ["O", "1a", 0.1077, 0.5467, 0.2063], ["O", "1a", 0.1251, 0.3567, 0.5129], ["O", "1a", 0.1317, 0.5405, 0.835], ["O", "1a", 0.1578, 0.5831, 0.3963], ["O", "1a", 0.1606, 0.5722, 0.6417], ["O", "1a", 0.162, 0.0359, 0.1735], ["O", "1a", 0.1674, 0.0339, 0.358], ["O", "1a", 0.1729, 0.7744, 0.759], ["O", "1a", 0.1887, 0.7785, 0.2689], ["O", "1a", 0.1965, 0.0466, 0.8612], ["O", "1a", 0.2053, 0.0475, 0.6756], ["O", "1a", 0.2352, 0.8375, 0.5086], ["O", "1a", 0.244, 0.832, 0.0252], ["O", "1a", 0.5716, 0.5975, 0.2745], ["O", "1a", 0.5782, 0.5994, 0.7559], ["O", "1a", 0.6092, 0.3889, 0.1137], ["O", "1a", 0.6178, 0.6539, 0.5158], ["O", "1a", 0.6192, 0.3888, 0.9282], ["O", "1a", 0.6485, 0.3909, 0.6056], ["O", "1a", 0.6494, 0.6576, 0.0227], ["O", "1a", 0.6511, 0.3972, 0.4212], ["O", "1a", 0.6529, 0.8491, 0.3894], ["O", "1a", 0.6561, 0.8568, 0.1435], ["O", "1a", 0.6892, 0.0732, 0.2693], ["O", "1a", 0.6952, 0.8843, 0.581], ["O", "1a", 0.6953, 0.8936, 0.9515], ["O", "1a", 0.7354, 0.0893, 0.7654], ["O", "1a", 0.7615, 0.165, 0.0252], ["O", "1a", 0.8184, 0.1729, 0.5101]]}}, "notes_on_the_results": {"notes": ["DFT reaches this structure both by itself and after a learned potential has taken the relaxation's first steps. No distortion of lower symmetry was looked for, except any that an order of spins or orbitals brings, so the crystal may be unstable against one.", "The lowest orders lie so close that the rougher and the final runs rank them differently, so the kind of order isn't decided.", "The crystal's relaxation began in space group P1 with 48 atoms in the primitive cell, and ended within 0.03 Å of the higher symmetry of space group P-1.", "Through its 4 O, Co1 shares corners with 2 Sb and 4 P. Through its 5 O, Co2 shares corners with 3 Sb and 5 P. Through its 6 O, Sb1 shares an edge with 1 P, and corners with 4 Co and 4 P. Through its 6 O, Sb2 shares an edge with 1 P, and corners with 1 Co and 4 P. Through its 4 O, P1 shares an edge with 1 Sb, and corners with 2 Co and 1 Sb. Through its 4 O, P2 shares an edge with 1 Sb, and corners with 3 Co and 1 Sb. Through their 4 O, P3 and P4 each share corners with 2 Co and 3 Sb.", "No other structure of this formula was found to lie lower.", "Occupations of the d shells' natural orbitals, out of 1 for each spin, with U = 2.3 eV on Co: Co2, majority 1.00 × 3, 0.99 × 2 and minority 0.99 × 2, 0.12, 0.06, 0.04; Co1, majority 1.00 × 3, 0.99 × 2 and minority 0.99 × 2, 0.12, 0.06 × 2.", "The electrons with a U may settle in several states, and this is the lowest that a search found in this cell.", "The band gap runs from the top of the valence bands at a point near k = (−0.42, 0.36, 0.33) in the spin of the positive moments to the bottom of the conduction bands at the zone-boundary point k = (0, 0, 0.5) in the other. The least direct gap within one spin lies at the zone-boundary point k = (0, 0, 0.5). Here k is in the reciprocal axes of the conventional cell."]}, "run_times": {"relaxation_and_ground_state": ["The learned potential PET-OMat, first guess at the structure, which DFT may not use (48 atoms): 21 s on 4 vCPUs (AMD EPYC).", "r²SCAN+U single point, 47 runs: from 13 s (48 atoms, 16 k-points, light settings) to 5.5 min (96 atoms, 32 k-points, spin-polarised) on 16 vCPUs, summing to 85 min.", "r²SCAN+U search for the lowest filling of the orbitals, 3 runs (48 atoms, 6 k-points, spin-polarised, light settings): 5.0 to 8.1 min each on 16 vCPUs (Intel Xeon), summing to 21 min.", "r²SCAN+U relaxation, 8 runs (spin-polarised): from 4.6 min (48 atoms, 12 k-points, 23 steps) to 51 min (96 atoms, 12 k-points, 19 steps) on 16 vCPUs (Intel Xeon), summing to 1.9 h.", "r²SCAN+U relaxation, 2 runs (96 atoms, spin-polarised): 42 min (32 k-points, 2 steps) and 82 min (12 k-points, 14 steps) on 32 vCPUs (Intel Xeon).", "r²SCAN+U single point (96 atoms, 32 k-points, spin-polarised): 20 min on 32 vCPUs (AMD EPYC).", "r²SCAN+U single point with band energies, 3 runs (48 atoms, spin-polarised): from 47 s (12 k-points, bands at 17 k-points) to 4.7 min (64 k-points, bands at 76 k-points) on 16 vCPUs (Intel Xeon), summing to 8.0 min.", "r²SCAN+U+SOC single point with band energies (48 atoms, 12 k-points, bands at 17 k-points): 3.7 min on 16 vCPUs (Intel Xeon).", "Together these used 138 vCPU-hours."]}}